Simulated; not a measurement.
{"material": "amorphous SiO₂/largely crystalline HfO₂ with an oxide layer of 75% Na and 25% In", "family": "dipole layers between amorphous silica and largely crystalline hafnia", "design": {"dopant": "In", "codopant": "Na", "share": 75}, "added_cations_1e14_per_cm2": {"In": 1.81, "Na": 5.44}, "method": "Learned potentials made this structure. NEP89 quenched the two films, and PET-MAD relaxed them, and then, with every mass set to 25 u, melted the middle of the stack at 5000 K, held it at 3200 K for 4.5 ps, cooled it to 1400 K in 9 ps and then to 100 K, and relaxed it. r²SCAN at 500 eV (PAW, Γ point, dipole correction) then relaxed it for up to 12 steps, towards 0.12 eV/Å. Atoms tagged 0 stayed where the potentials put them, and those tagged 2 moved as one body. The undoped stacks' and crystalline oxides' values were calculated beforehand in the DFT code, with the same PAW files. A threshold shift is the vacuum step of a blank, which is the same stack with a layer of HfO₂, less this stack's.", "check_against_measurements": "This method missed its check: for six elements, differences between mean shifts were 0.32 V off, where 0.25 was allowed and predicting no change gives 0.44. That supports a large change's direction, and not its size. The other quantities are unchecked. No measured shift was compared for In. No measured shift was compared for Na.", "limits": "There is no silicon channel, gate metal or fixed charge, and the layer was put at the interface by hand. The potentials have no explicit long-range electrostatics. PET-MAD's energies favour large dipoles more than r²SCAN's do, so it probably exaggerates differences between layers. The slab's free faces can set its gap. The melt's height is fixed by an assumed volume for each oxide, which the added thickness mostly repeats.", "note": "This is one small glass. Its step scatters from glass to glass by 0.6 to 1.2 V, depending on the layer, so only the mean of many is a prediction. A state's shares are as the DFT code divides it among the atoms, and another division would give other shares.", "zero_of_the_shifts": "The blank only adds HfO₂ to HfO₂, which should shift nothing, yet its vacuum step lies 0.26 ± 0.05 V from that of the stack with no layer, for an unknown cause. So the zero of these shifts is unsure by about that much, and those from the blank were mostly more negative than the measured ones.", "threshold_shift_of_all_cells_V": {"mean": -1.382, "standard_error": 0.087, "cells": 126, "mean_from_the_stack_with_no_layer": -1.115}, "r2SCAN": {"vacuum_step_hafnia_less_silica_eV": 0.605, "slab_gap_eV": 3.224, "highest_filled_state_shares": {"O": 0.93, "Si": 0.0, "Hf": 0.06, "Na": 0.0, "In": 0.0}, "lowest_empty_state_shares": {"O": 0.59, "Si": 0.35, "Hf": 0.0, "Na": 0.03, "In": 0.02}, "threshold_shift_V": -1.571, "largest_force_left_eV_per_angstrom": 0.109, "dopants": {"In": {"effective_coordination_number": 3.89, "oxygen_bond_angstrom": 2.046, "share_of_its_oxygens_on_Si": 0.88, "share_of_its_oxygens_on_Hf": 0.12}, "Na": {"effective_coordination_number": 3.84, "oxygen_bond_angstrom": 2.383, "share_of_its_oxygens_on_Si": 0.83, "share_of_its_oxygens_on_Hf": 0.35}}, "Si_O_Si_bridges": 40, "oxygens_on_one_Si": 17, "O_O_bonds": 0}, "HSE06_on_that_structure": {"vacuum_step_hafnia_less_silica_eV": 0.572, "slab_gap_eV": 4.151}, "structure_from_the_learned_potentials": {"cell_angstrom": [10.5, 10.5, 29.0], "elements": "O Si Si Si O O O Si O O O O O O O Si O O Si Si O O Si O O Si O O Si O Si O Si O Si O O O Si O O O O O Si Si O O O Si O O O O Si O O Si O O O O O Si O Si O Si Si Si O O O O Hf O O O Hf Hf O Hf O Hf Hf O O Hf O O O O Hf O O O O Hf Hf O O O Hf O O Hf O O O O Hf O Hf Hf O O Hf Hf Hf O O O O O O O O O Hf O O Hf Hf Hf Hf O O O O Hf O O O O O Na Na Na O O Na O Na In O Na In O", "tags": "00010101100101010011101101110001011110000001000010010101011110101100010112121211111222221212111212222222112122211212121121221211112122121122211111111111111111", "positions_angstrom": [[7.743, 0.365, 5.818], [9.655, 6.299, 8.437], [7.18, 1.645, 6.693], [8.926, 7.809, 11.186], [1.966, 5.513, 6.02], [2.335, 3.318, 9.927], [10.245, 7.582, 7.652], [3.009, 9.75, 10.403], [3.083, 0.878, 10.573], [6.762, 8.245, 5.624], [7.498, 1.3, 8.271], [9.705, 9.282, 11.08], [8.402, 5.485, 7.786], [5.208, 7.538, 12.26], [0.429, 5.288, 8.358], [0.414, 10.187, 11.717], [3.124, 0.401, 7.045], [3.268, 7.054, 7.782], [1.372, 10.005, 14.462], [4.252, 6.31, 11.633], [6.536, 5.447, 14.285], [9.973, 4.476, 6.067], [5.66, 4.257, 13.548], [1.3, 4.98, 16.986], [5.882, 6.712, 7.611], [10.344, 4.642, 16.271], [7.319, 7.907, 11.058], [6.896, 10.174, 10.393], [1.796, 0.036, 7.914], [5.55, 1.588, 6.494], [4.544, 6.226, 8.369], [1.778, 9.307, 11.395], [3.195, 3.532, 8.461], [9.464, 6.837, 9.943], [0.042, 1.628, 16.155], [9.214, 0.744, 15.948], [2.719, 6.576, 11.9], [1.057, 1.199, 8.809], [6.973, 10.341, 8.82], [4.412, 6.795, 5.484], [4.245, 4.676, 7.987], [9.366, 8.758, 5.632], [4.045, 2.17, 8.57], [6.484, 2.994, 13.078], [7.913, 9.271, 6.213], [8.308, 4.665, 6.389], [7.144, 5.593, 5.585], [2.264, 9.379, 8.96], [1.322, 0.788, 15.53], [2.872, 6.86, 6.205], [5.365, 10.351, 8.462], [4.574, 6.307, 9.977], [7.734, 9.245, 7.862], [4.468, 9.146, 10.613], [6.051, 6.814, 5.999], [0.614, 1.274, 11.238], [7.751, 3.126, 6.363], [6.048, 8.964, 11.339], [0.25, 10.352, 13.308], [3.751, 9.695, 17.576], [10.013, 5.662, 15.071], [1.903, 3.441, 7.449], [0.019, 3.128, 15.48], [0.908, 4.65, 6.926], [4.817, 4.935, 12.297], [5.0, 9.624, 16.529], [0.64, 10.018, 6.943], [0.274, 8.526, 6.452], [4.538, 0.976, 7.612], [1.76, 1.785, 10.17], [1.712, 7.989, 5.814], [9.36, 7.068, 12.54], [8.724, 3.956, 19.836], [2.228, 5.75, 21.694], [10.146, 2.535, 19.457], [10.201, 2.255, 21.488], [8.285, 8.13, 15.39], [2.229, 9.251, 21.697], [4.446, 2.48, 19.416], [5.224, 5.707, 19.254], [5.467, 4.312, 17.42], [9.087, 5.958, 19.346], [0.854, 8.626, 15.104], [3.694, 9.249, 23.095], [6.359, 0.506, 21.993], [7.474, 2.258, 21.695], [4.946, 5.756, 21.511], [6.359, 7.504, 21.993], [5.933, 1.89, 18.17], [4.989, 0.503, 23.467], [9.236, 4.404, 17.418], [7.805, 4.006, 23.512], [10.239, 8.907, 19.402], [6.047, 3.836, 19.903], [0.898, 4.11, 19.756], [7.471, 9.256, 21.698], [6.219, 9.475, 17.617], [3.694, 2.249, 23.095], [8.951, 2.255, 23.076], [10.243, 7.505, 23.442], [7.803, 0.507, 23.51], [10.2, 5.754, 21.488], [3.693, 5.75, 23.093], [4.946, 9.255, 21.512], [4.887, 8.339, 15.569], [2.156, 0.471, 18.148], [2.546, 7.499, 23.511], [8.898, 9.641, 17.989], [2.546, 4.0, 23.511], [4.99, 7.501, 23.468], [1.114, 0.5, 21.976], [5.728, 7.601, 19.856], [9.828, 8.532, 16.481], [1.114, 4.0, 21.973], [3.529, 0.607, 19.664], [2.546, 0.499, 23.516], [7.359, 3.639, 18.206], [8.951, 5.754, 23.075], [2.034, 5.635, 18.801], [3.509, 4.304, 19.462], [10.245, 4.001, 23.444], [8.779, 7.701, 20.065], [10.242, 0.504, 23.443], [4.99, 4.003, 23.469], [1.119, 7.298, 19.811], [4.947, 2.256, 21.512], [6.307, 0.289, 19.945], [3.441, 2.133, 17.428], [5.032, 9.476, 19.423], [3.702, 6.533, 18.227], [2.229, 2.248, 21.697], [7.57, 0.598, 17.369], [1.114, 7.501, 21.973], [8.95, 9.254, 23.075], [5.187, 2.573, 16.293], [7.473, 5.755, 21.696], [7.237, 5.736, 18.577], [7.242, 2.52, 16.291], [7.804, 7.504, 23.51], [6.359, 4.005, 21.994], [10.199, 9.254, 21.488], [0.611, 1.904, 17.661], [0.736, 0.534, 19.814], [8.486, 1.809, 18.592], [2.846, 10.009, 13.873], [5.119, 6.124, 16.039], [2.399, 3.424, 15.629], [5.663, 1.506, 11.687], [9.982, 7.09, 17.819], [5.993, 9.913, 12.664], [1.004, 6.786, 13.464], [5.357, 0.518, 15.762], [8.14, 2.135, 14.222], [4.529, 8.957, 13.693], [4.563, 3.774, 14.743], [1.64, 7.038, 9.98], [8.268, 6.489, 14.214], [0.977, 9.407, 17.77]]}, "structure_after_r2SCAN": {"cell_angstrom": [10.5, 10.5, 29.0], "elements": "O Si Si Si O O O Si O O O O O O O Si O O Si Si O O Si O O Si O O Si O Si O Si O Si O O O Si O O O O O Si Si O O O Si O O O O Si O O Si O O O O O Si O Si O Si Si Si O O O O Hf O O O Hf Hf O Hf O Hf Hf O O Hf O O O O Hf O O O O Hf Hf O O O Hf O O Hf O O O O Hf O Hf Hf O O Hf Hf Hf O O O O O O O O O Hf O O Hf Hf Hf Hf O O O O Hf O O O O O Na Na Na O O Na O Na In O Na In O", "tags": "00010101100101010011101101110001011110000001000010010101011110101100010112121211111222221212111212222222112122211212121121221211112122121122211111111111111111", "positions_angstrom": [[7.743, 0.365, 5.818], [9.655, 6.299, 8.437], [7.18, 1.645, 6.693], [8.948, 7.775, 11.218], [1.966, 5.513, 6.02], [2.332, 3.3, 9.925], [10.245, 7.582, 7.652], [3.032, 9.723, 10.404], [3.08, 0.847, 10.552], [6.762, 8.245, 5.624], [7.498, 1.3, 8.271], [9.722, 9.253, 11.122], [8.402, 5.485, 7.786], [5.233, 7.561, 12.266], [0.429, 5.288, 8.358], [0.454, 10.137, 11.745], [3.124, 0.401, 7.045], [3.268, 7.054, 7.782], [1.495, 9.917, 14.456], [4.357, 6.261, 11.672], [6.667, 5.434, 14.369], [9.973, 4.476, 6.067], [5.874, 4.221, 13.581], [1.48, 4.818, 17.015], [5.882, 6.712, 7.611], [10.52, 4.502, 16.308], [7.348, 7.884, 11.044], [6.922, 10.153, 10.384], [1.796, 0.036, 7.914], [5.55, 1.588, 6.494], [4.544, 6.226, 8.369], [1.796, 9.243, 11.375], [3.195, 3.532, 8.461], [9.483, 6.823, 9.947], [0.236, 1.484, 16.225], [9.421, 0.574, 16.06], [2.813, 6.422, 11.962], [1.057, 1.199, 8.809], [6.973, 10.341, 8.82], [4.412, 6.795, 5.484], [4.245, 4.676, 7.987], [9.366, 8.758, 5.632], [4.045, 2.17, 8.57], [6.822, 3.065, 13.056], [7.913, 9.271, 6.213], [8.308, 4.665, 6.389], [7.144, 5.593, 5.585], [2.264, 9.379, 8.96], [1.503, 0.684, 15.535], [2.872, 6.86, 6.205], [5.365, 10.351, 8.462], [4.617, 6.291, 9.981], [7.734, 9.245, 7.862], [4.5, 9.132, 10.591], [6.051, 6.814, 5.999], [0.635, 1.223, 11.251], [7.751, 3.126, 6.363], [6.06, 8.918, 11.35], [0.335, 10.292, 13.339], [3.91, 9.497, 17.702], [10.181, 5.523, 15.101], [1.903, 3.441, 7.449], [0.17, 2.98, 15.532], [0.908, 4.65, 6.926], [5.014, 4.921, 12.333], [5.101, 9.46, 16.595], [0.64, 10.018, 6.943], [0.274, 8.526, 6.452], [4.538, 0.976, 7.612], [1.766, 1.761, 10.18], [1.712, 7.989, 5.814], [9.417, 7.014, 12.549], [8.945, 3.808, 19.884], [2.466, 5.589, 21.761], [10.355, 2.386, 19.538], [10.439, 2.094, 21.555], [8.499, 8.051, 15.466], [2.467, 9.09, 21.764], [4.662, 2.325, 19.498], [5.432, 5.548, 19.32], [5.673, 4.129, 17.453], [9.276, 5.804, 19.403], [1.006, 8.534, 15.109], [3.932, 9.088, 23.162], [6.597, 0.345, 22.06], [7.712, 2.096, 21.762], [5.184, 5.594, 21.578], [6.597, 7.343, 22.06], [6.106, 1.707, 18.213], [5.227, 0.342, 23.534], [9.393, 4.262, 17.433], [8.043, 3.845, 23.578], [10.474, 8.743, 19.483], [6.266, 3.665, 19.954], [1.116, 3.951, 19.801], [7.709, 9.095, 21.765], [6.376, 9.356, 17.613], [3.932, 2.088, 23.162], [9.189, 2.093, 23.142], [10.481, 7.344, 23.509], [8.041, 0.346, 23.577], [10.438, 5.593, 21.555], [3.931, 5.588, 23.16], [5.184, 9.094, 21.578], [4.966, 8.175, 15.627], [2.364, 0.328, 18.243], [2.784, 7.338, 23.578], [9.096, 9.459, 18.094], [2.784, 3.838, 23.578], [5.228, 7.34, 23.535], [1.352, 0.339, 22.043], [5.926, 7.442, 19.906], [10.052, 8.399, 16.57], [1.352, 3.838, 22.04], [3.757, 0.458, 19.751], [2.784, 0.338, 23.583], [7.556, 3.475, 18.251], [9.189, 5.592, 23.142], [2.241, 5.471, 18.84], [3.723, 4.15, 19.535], [10.483, 3.84, 23.51], [9.015, 7.54, 20.147], [10.48, 0.343, 23.51], [5.228, 3.842, 23.536], [1.372, 7.151, 19.864], [5.185, 2.095, 21.579], [6.57, 0.104, 19.988], [3.618, 1.982, 17.504], [5.251, 9.326, 19.498], [3.915, 6.342, 18.253], [2.467, 2.087, 21.764], [7.794, 0.422, 17.502], [1.352, 7.34, 22.04], [9.188, 9.093, 23.142], [5.357, 2.396, 16.343], [7.711, 5.594, 21.763], [7.427, 5.576, 18.645], [7.396, 2.27, 16.331], [8.042, 7.343, 23.577], [6.597, 3.844, 22.061], [10.437, 9.093, 21.555], [0.806, 1.756, 17.724], [0.964, 0.373, 19.88], [8.688, 1.674, 18.679], [2.924, 9.902, 13.77], [5.215, 5.984, 16.129], [2.576, 3.257, 15.625], [6.142, 1.47, 11.754], [10.203, 6.928, 17.887], [6.108, 9.889, 12.66], [1.165, 6.706, 13.562], [5.278, 0.323, 15.718], [8.434, 2.17, 14.327], [4.714, 9.023, 13.825], [4.809, 3.604, 14.737], [1.569, 6.968, 10.228], [8.431, 6.419, 14.295], [1.168, 9.28, 17.805]]}, "run_times": ["melt and quench of 2 cells with the learned potential PET-MAD, 64 runs (158 atoms): 2,750 to 7,012 s each on 4 vCPUs (AMD EPYC, Intel Xeon).", "r²SCAN relaxation, 126 runs (158 atoms): 117 to 786 s each on 16 vCPUs (AMD EPYC, Intel Xeon).", "HSE06 single point, 4 runs (158 atoms): 365 to 646 s each on 16 vCPUs (AMD EPYC)."]}